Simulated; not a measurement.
{"formula": "Sr2Ni4ZnSb3", "space_group": "P-4m2", "property": "optical response and colour of a metal", "method": {"name": "r²SCAN", "program": "dft", "known_error": "In our tests on 21 metals, its reflectance near 633 nm missed the measured one by 4 percentage points in the median, but by 19 to 28 in copper, TiN and AuAl₂, and in an earlier test by 38 in VN."}, "notes": ["The spectrum is that of independent particles, without local fields or spin–orbit coupling. The free electrons' damping isn't calculated, but taken as 0.1 eV. The transitions between bands are smeared by 0.1 eV, and their lifetimes, which would smooth peaks and dips, are left out.", "A reflectance is a flat surface's at normal incidence, and the colour is that of its mirror reflection in daylight. They and ε are means over polarisations. The film is free-standing and has that mean ε, and the sunlight is AM1.5G. The sphere is far smaller than the wavelength, and a value for a range is a mean over photon energy. The dip is the lowest clear local minimum from 390 to 750 nm, and its place is only rough.", "The lowest plasmon is taken as the first energy at which ε₁ rises through zero with an ε₂ under 2, or under 5 if that zero is sharp. The strongest peak of energy loss can lie far higher. Over 8 eV ε₁ often grazes zero, so the plasmon can be many eV wide, and another zero could have counted. Its energy hasn't been tested against measurement."], "values": {"unscreened_plasma_energy_of_free_electrons_eV": 3.97, "least_unscreened_plasma_energy_over_polarisations_eV": 3.29, "polarisation_of_plasmon_and_onset": "across c", "lowest_plasmon_eV": 13.99, "interband_onset_eV": null, "reflectance_percent": {"450 nm": 34, "550 nm": 47, "633 nm": 57, "650 nm": 57}, "permittivity_at_633_nm": {"ε1": -4.9, "ε2": 13}, "dip_in_reflectance": {"wavelength_nm": 410, "reflectance_percent": 29}, "interband_ε2": {"0.5 eV": 36, "0.75 eV": 27, "1 eV": 23, "1.25 eV": 18, "1.5 eV": 16, "2 eV": 12, "3 eV": 5.8, "5 eV": 6.7}, "plasmonic_quality_−ε1/ε2_at_633_nm": 0.38, "colour_CIELAB": {"L*": 75, "a*": 1, "b*": 16, "C*": 16}, "sunlight_absorbed_by_an_opaque_piece_percent": 45, "daylight_through_a_10_nm_film_percent": 41, "width_of_hyperbolic_range_eV": 0.0, "absorption_of_a_small_sphere_in_water_um2_per_um3": {"400 to 700 nm": 27, "700 to 1350 nm": 7.3}, "mean_interband_ε2_from_800_to_2500_nm": 23}, "structure": {"cell": {"a": 4.419, "c": 10.083}, "sites": [["Sr", "2g", 0, 0.5, 0.2474], ["Ni", "1a", 0, 0, 0], ["Ni", "1b", 0.5, 0.5, 0], ["Ni", "2g", 0, 0.5, 0.6177], ["Zn", "1c", 0.5, 0.5, 0.5], ["Sb", "1d", 0, 0, 0.5], ["Sb", "2g", 0, 0.5, 0.8715]], "relaxed_in": "r²SCAN", "starting_structure": "a calculated one from the Alexandria database"}, "ground_state": {"method": "r²SCAN", "program": "dft", "energy_above_hull_meV_per_atom": 38, "magnetic_order": "none"}, "notes_on_the_results": {"notes": ["The free electrons' plasma energy is 3.97 eV (4.3 across c and 3.3 along c). The plasmon is given for light polarised across c, where the crystal conducts best. That polarisation's ε₁ first rises through zero at 1.40 eV, but with an ε₂ of 17 that is too damped to count as a plasmon. The lowest zero that is sharp, or has little loss, is the plasmon at 13.99 eV.", "Up to 8 eV, the mean ε₂ of the transitions between bands has local peaks of 9.4 at 4.0 eV and 8.2 at 6.4 eV. For light polarised across c, the ε₂ of the transitions between bands is already over 1 at 0.3 eV, the lowest energy that is looked at, so no onset is given. A clear window, in which it stays under 1 just above the plasmon, is looked for only where the plasmon lies under 5 eV.", "At 633 nm, depending on the polarisation, it reflects 55% across c and 60% along c, a contrast of 5 points.", "Between 0.5 and 5 eV, a small sphere of it in water absorbs with its most prominent peak at 2.64 eV, where its cross-section for each volume is 35 μm² per μm³ and ε is −0.12 + 3.4i for the polarisation that absorbs most. By 5 eV that cross-section has risen further, to 62. The sphere's plasmon needs ε₁ near −3.5 and a small ε₂.", "From 4.23 eV to 5.29 eV, ε₁ is negative for one polarisation and positive for another, and that is the widest of several such stretches. But to count as hyperbolic it has to be larger in size than ε₂ in both, and no such range is 0.05 eV wide. Within that stretch it comes nearest at 4.65 eV, where ε is 0.85 + 7.5i across c and −0.80 + 7.2i along c."]}, "run_times": {"this_property": ["r²SCAN single point with independent-particle optics (10 atoms, 294 k-points, 147-point k-mesh for the optics, 164 bands, k·p interpolation between the k-points): 2.1 min on 4 vCPUs (AMD EPYC)."]}}